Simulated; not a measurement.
{"formula": "Gd2SiBr2", "space_group": "P-3m1", "property": "altermagnetism and spin splitting", "method": {"name": "r²SCAN+rVV10", "program": "dft", "known_error": "Its classing of a given order agreed with a second analysis for all 137 antiferromagnets in our tests, so it is as sure as the calculated order and structure."}, "notes": ["The remaining notes are on the crystal's structure and ground state.", "r²SCAN+rVV10 can choose the wrong magnetic order, or give one to a crystal that really has none."], "caution": "The crystal's structure or ground state is in some doubt; see the notes after the results.", "values": {"is_altermagnet": false, "largest_spin_moment_within_a_sphere_μB": 7.04}, "structure": {"cell": {"a": 4.147, "c": 9.848}, "sites": [["Gd", "2d", "1/3", "2/3", 0.1642], ["Si", "1a", 0, 0, 0], ["Br", "2d", "1/3", "2/3", 0.6574]], "relaxed_in": "r²SCAN+rVV10", "starting_structure": "a calculated one from the Alexandria database"}, "ground_state": {"method": "r²SCAN+rVV10", "program": "dft", "energy_above_hull_meV_per_atom": 0, "magnetic_order": "antiferromagnetic"}, "notes_on_the_results": {"notes": ["In the calculated order, spins are opposed in 1/3 of the Gd–Gd pairs at 4.02 Å and in 2/3 at 4.15 Å. The real crystal's pattern can be another.", "It isn't an altermagnet, since a translation takes one spin's atoms to the other's, which makes the two spins' bands the same at every k-point. None of the orders that were searched is one.", "The remaining notes are on the crystal's structure and ground state.", "In r²SCAN+rVV10, a gap as narrow as this crystal's is often half the real one, or less."]}}